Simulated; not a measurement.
{"material": "amorphous Ga₀.₆Ge₀.₄O₁.₇ on 4H-SiC", "family": "amorphous insulators on GaN and silicon carbide", "design": {"channel": "4H-SiC", "host": "Ga", "guest": "Ge", "share": 0.4, "nitrogen": 0}, "what": "one cell of amorphous Ga₀.₆Ge₀.₄O₁.₇", "formula": "Ga26Ge17O73", "method": "Quenched from the melt with the learned potential PET-MAD, which also gave the vibrations, and relaxed with its cell in r²SCAN (our DFT code). The gap with vibrations is from one snapshot, so its difference from the gap at rest is noisy. A gap is at Γ. It passes over one filled level for every 20 anions, and up to as many empty ones that are spread over fewer than ten atoms. The optical permittivity is from r²SCAN in VASP.", "check_against_measurements": {"summary": "Barriers for holes were compared with 18 photoemission values from three groups, mostly of simple oxides on GaN. A change of insulator within one group's values was 0.63 eV off, against 1.03 eV for predicting no change, but among the metal oxides alone it was hardly better than predicting no change. Barriers for electrons failed the same check (1.6 eV off, no better than no change), and oxynitrides, the interface's own dipole and the other properties are unchecked.", "properties": {"barrier for holes": {"bar": "missed, with an error in a change of 0.63 eV, where 0.5 was allowed and predicting no change gives 1.03", "least_change_taken_as_resolved": "0.65 eV"}}, "failed": {"barrier for electrons": "an error in a change of 1.63 eV, against a bar of 0.50 and 1.60 for predicting no change"}}, "known_limit": "Against 12 measured cases on GaN and SiC, ten of this method's conduction edges were within about 0.8 eV, as often high as low. MgO's was about 3 eV too low, and that of an oxide of Al and Ti 1.5 eV too high. So a change in the barrier for electrons between insulators was no better than predicting none.", "caveats": ["By our own rule, a cell is partly crystallised if its cations' strongest Bragg peak is over half a perfect crystal's. Glassy ones have 0.15 to 0.4 of it, and some lie between.", "The hybrid's gaps of these glasses can miss those of real films by about 2 eV either way. Silica's is 9.9 eV against a measured 8.9 (Afanas'ev and Stesmans, 2000), and MgO's barriers on GaN are 2.3 eV for holes and 0.1 for electrons, against a measured 1.2 and 2.8 (Supardan and colleagues, 2019)."], "quench_ps": 14.7, "partly_crystallised": false, "density_g_cm3": 4.156, "optical_permittivity_zz": 2.918, "gap_ev": {"r2scan": 2.907, "hse06": 4.081, "dielectric_dependent_pbe0": 5.78, "dielectric_dependent_pbe0_with_vibrations": 5.556}, "cations": {"Ga": {"anions_around": 4.385, "median_bond_angstrom": 1.89}, "Ge": {"anions_around": 4.118, "median_bond_angstrom": 1.755}}, "largest_force_left_ev_angstrom": 0.033, "structure_from_learned_potential": {"lattice_angstrom": [[11.938, 0.0, 0.0], [0.0, 11.938, 0.0], [0.0, 0.0, 11.938]], "sites_fractional": [["O", 0.6477, 0.0955, 0.0667], ["Ga", 0.1442, 0.3366, 0.624], ["O", 0.7013, 0.8227, 0.8399], ["O", 0.0049, 0.3651, 0.5563], ["Ga", 0.1111, 0.6961, 0.55], ["O", 0.1071, 0.6289, 0.694], ["Ge", 0.0336, 0.6616, 0.1943], ["Ge", 0.9093, 0.1333, 0.9926], ["Ge", 0.8746, 0.714, 0.428], ["O", 0.2423, 0.1793, 0.831], ["O", 0.3422, 0.5484, 0.1161], ["Ga", 0.7506, 0.0465, 0.1789], ["O", 0.9627, 0.4508, 0.3356], ["Ge", 0.7931, 0.3749, 0.9066], ["O", 0.9514, 0.5709, 0.115], ["Ge", 0.0017, 0.3221, 0.2841], ["Ga", 0.655, 0.1433, 0.9225], ["Ga", 0.7642, 0.7017, 0.7594], ["O", 0.9397, 0.2186, 0.3723], ["Ge", 0.2663, 0.479, 0.011], ["O", 0.3969, 0.6662, 0.2797], ["O", 0.5637, 0.6039, 0.4493], ["O", 0.8824, 0.1148, 0.1332], ["O", 0.9799, 0.6269, 0.4979], ["O", 0.4133, 0.0287, 0.0048], ["Ge", 0.9239, 0.0701, 0.3651], ["O", 0.6787, 0.4258, 0.988], ["O", 0.8732, 0.8504, 0.4714], ["Ge", 0.3627, 0.0471, 0.3477], ["O", 0.5287, 0.6807, 0.6981], ["O", 0.8023, 0.8929, 0.1583], ["Ge", 0.5344, 0.7105, 0.3527], ["O", 0.2981, 0.7285, 0.7698], ["O", 0.3347, 0.7852, 0.0498], ["O", 0.5459, 0.2286, 0.8704], ["O", 0.3187, 0.431, 0.3495], ["O", 0.6458, 0.9884, 0.5591], ["Ga", 0.9234, 0.4746, 0.4786], ["Ge", 0.5001, 0.2114, 0.7328], ["O", 0.813, 0.2079, 0.5982], ["O", 0.2257, 0.279, 0.5124], ["Ga", 0.4406, 0.6802, 0.1219], ["Ga", 0.959, 0.2109, 0.5641], ["O", 0.3412, 0.1901, 0.3264], ["Ga", 0.6652, 0.8289, 0.197], ["Ga", 0.3021, 0.9565, 0.0749], ["Ge", 0.689, 0.569, 0.5235], ["O", 0.4647, 0.8583, 0.8427], ["O", 0.9389, 0.7325, 0.2926], ["O", 0.6189, 0.2197, 0.6436], ["O", 0.1906, 0.41, 0.7494], ["Ga", 0.7207, 0.3387, 0.6341], ["O", 0.1423, 0.2903, 0.2801], ["O", 0.9268, 0.4255, 0.936], ["Ga", 0.7289, 0.0859, 0.6537], ["Ga", 0.4886, 0.0031, 0.5801], ["O", 0.0414, 0.7881, 0.1188], ["O", 0.0071, 0.983, 0.2876], ["O", 0.1161, 0.791, 0.8952], ["O", 0.7788, 0.4397, 0.5269], ["Ga", 0.2619, 0.7401, 0.9226], ["Ga", 0.3018, 0.3173, 0.8203], ["O", 0.0875, 0.9973, 0.8019], ["Ga", 0.0466, 0.7585, 0.7614], ["Ga", 0.0716, 0.9337, 0.9427], ["O", 0.7807, 0.379, 0.7657], ["O", 0.1568, 0.9824, 0.054], ["O", 0.0634, 0.8303, 0.6213], ["O", 0.6113, 0.9859, 0.2403], ["O", 0.1383, 0.4365, 0.0644], ["O", 0.5811, 0.696, 0.2062], ["Ge", 0.4273, 0.7847, 0.725], ["O", 0.2368, 0.7113, 0.4753], ["Ga", 0.2389, 0.5639, 0.746], ["Ga", 0.9495, 0.9245, 0.5815], ["O", 0.6028, 0.4745, 0.6177], ["O", 0.8986, 0.7818, 0.7891], ["O", 0.4078, 0.3203, 0.7103], ["O", 0.4463, 0.0815, 0.6986], ["O", 0.7097, 0.0528, 0.8108], ["Ga", 0.2892, 0.5568, 0.2742], ["O", 0.2393, 0.5835, 0.9075], ["Ga", 0.9472, 0.872, 0.2054], ["Ga", 0.6367, 0.964, 0.3991], ["O", 0.9759, 0.0611, 0.5056], ["Ga", 0.3256, 0.8318, 0.4682], ["O", 0.5071, 0.4904, 0.8318], ["Ga", 0.5769, 0.8067, 0.929], ["O", 0.7335, 0.5918, 0.8572], ["O", 0.7571, 0.6684, 0.6113], ["O", 0.491, 0.0456, 0.4283], ["O", 0.0658, 0.2064, 0.6825], ["Ge", 0.1072, 0.1401, 0.8106], ["O", 0.4662, 0.8264, 0.409], ["O", 0.7961, 0.2245, 0.944], ["Ge", 0.9933, 0.4407, 0.0641], ["O", 0.1469, 0.6079, 0.2611], ["O", 0.952, 0.3261, 0.1455], ["O", 0.4011, 0.8728, 0.6098], ["O", 0.5822, 0.8679, 0.0668], ["Ge", 0.4899, 0.534, 0.692], ["O", 0.7789, 0.0526, 0.3423], ["O", 0.6696, 0.8121, 0.3578], ["Ga", 0.5183, 0.0106, 0.1102], ["O", 0.3391, 0.3706, 0.9563], ["O", 0.0259, 0.1905, 0.928], ["Ga", 0.8169, 0.9292, 0.8242], ["O", 0.5422, 0.6556, 0.987], ["O", 0.8546, 0.9845, 0.6829], ["O", 0.3808, 0.9836, 0.2146], ["Ge", 0.2572, 0.3017, 0.3724], ["O", 0.2703, 0.9694, 0.4288], ["O", 0.9104, 0.9857, 0.9438], ["Ge", 0.6131, 0.5407, 0.9188], ["O", 0.3532, 0.5389, 0.6477], ["O", 0.7817, 0.6062, 0.4036]]}, "structure_after_r2scan": {"lattice_angstrom": [[12.037, 0.122, -0.14], [0.122, 11.677, 0.13], [-0.14, 0.13, 11.986]], "sites_fractional": [["O", 0.6466, 0.1108, 0.065], ["Ga", 0.1462, 0.3207, 0.6291], ["O", 0.7065, 0.8178, 0.8434], ["O", 0.0046, 0.3568, 0.563], ["Ga", 0.1121, 0.6966, 0.5559], ["O", 0.1123, 0.6271, 0.6985], ["Ge", 0.0324, 0.679, 0.1785], ["Ge", 0.9119, 0.1286, 0.9966], ["Ge", 0.8845, 0.7162, 0.4212], ["O", 0.2427, 0.1545, 0.8367], ["O", 0.3505, 0.5355, 0.116], ["Ga", 0.7448, 0.0584, 0.1802], ["O", 0.9794, 0.4587, 0.3392], ["Ge", 0.8007, 0.3814, 0.9002], ["O", 0.9532, 0.5837, 0.1042], ["Ge", 0.9974, 0.3249, 0.2826], ["Ga", 0.6636, 0.1516, 0.9197], ["Ga", 0.7707, 0.6986, 0.7613], ["O", 0.9149, 0.2327, 0.3612], ["Ge", 0.2723, 0.4669, 0.0127], ["O", 0.4011, 0.657, 0.2761], ["O", 0.5695, 0.603, 0.4465], ["O", 0.8832, 0.1126, 0.1368], ["O", 0.9846, 0.6259, 0.4985], ["O", 0.4117, 0.0387, 0.9981], ["Ge", 0.9163, 0.0829, 0.3701], ["O", 0.6857, 0.4184, 0.9849], ["O", 0.8759, 0.8541, 0.4658], ["Ge", 0.3638, 0.0503, 0.3404], ["O", 0.5276, 0.6833, 0.6978], ["O", 0.7936, 0.9005, 0.1651], ["Ge", 0.5312, 0.7129, 0.3507], ["O", 0.2984, 0.7333, 0.769], ["O", 0.344, 0.7817, 0.0453], ["O", 0.5478, 0.2315, 0.8662], ["O", 0.282, 0.4373, 0.3542], ["O", 0.6455, 0.9877, 0.5577], ["Ga", 0.9269, 0.4712, 0.479], ["Ge", 0.4992, 0.2083, 0.7311], ["O", 0.8051, 0.2072, 0.596], ["O", 0.2247, 0.2682, 0.5159], ["Ga", 0.4443, 0.6732, 0.1209], ["Ga", 0.9521, 0.2075, 0.5889], ["O", 0.3432, 0.1986, 0.3248], ["Ga", 0.6591, 0.8363, 0.1985], ["Ga", 0.3065, 0.9621, 0.0695], ["Ge", 0.6955, 0.5753, 0.5218], ["O", 0.4687, 0.8614, 0.8403], ["O", 0.9477, 0.7409, 0.2871], ["O", 0.6138, 0.2231, 0.6421], ["O", 0.1916, 0.3983, 0.7522], ["Ga", 0.7159, 0.3423, 0.633], ["O", 0.13, 0.2654, 0.2881], ["O", 0.9333, 0.4329, 0.9297], ["Ga", 0.7235, 0.0849, 0.6545], ["Ga", 0.4892, 0.0008, 0.5746], ["O", 0.0151, 0.8137, 0.1037], ["O", 0.0029, 0.9922, 0.2994], ["O", 0.1189, 0.7677, 0.908], ["O", 0.7821, 0.4423, 0.5256], ["Ga", 0.2703, 0.7328, 0.9209], ["Ga", 0.2992, 0.2961, 0.8283], ["O", 0.0784, 0.973, 0.822], ["Ga", 0.0529, 0.7614, 0.7674], ["Ga", 0.0631, 0.9049, 0.97], ["O", 0.7937, 0.3676, 0.7601], ["O", 0.1619, 0.9808, 0.0527], ["O", 0.0628, 0.8325, 0.6248], ["O", 0.6067, 0.9981, 0.2373], ["O", 0.1416, 0.4457, 0.069], ["O", 0.5793, 0.7003, 0.2058], ["Ge", 0.4253, 0.7887, 0.7252], ["O", 0.2282, 0.7142, 0.4717], ["Ga", 0.2433, 0.5523, 0.7456], ["Ga", 0.945, 0.9252, 0.5816], ["O", 0.6078, 0.477, 0.6204], ["O", 0.9038, 0.7768, 0.7937], ["O", 0.3952, 0.3108, 0.7136], ["O", 0.4537, 0.0741, 0.6971], ["O", 0.7118, 0.0537, 0.8119], ["Ga", 0.2851, 0.5598, 0.2651], ["O", 0.259, 0.5718, 0.9035], ["Ga", 0.9374, 0.8918, 0.2109], ["Ga", 0.6376, 0.9735, 0.3971], ["O", 0.9707, 0.0688, 0.5099], ["Ga", 0.3185, 0.8333, 0.4655], ["O", 0.5082, 0.4868, 0.8313], ["Ga", 0.5814, 0.8085, 0.9288], ["O", 0.7351, 0.5788, 0.8507], ["O", 0.7586, 0.6722, 0.6132], ["O", 0.4907, 0.0477, 0.4245], ["O", 0.0661, 0.1916, 0.6957], ["Ge", 0.107, 0.1175, 0.8256], ["O", 0.4544, 0.8242, 0.4047], ["O", 0.8041, 0.2263, 0.943], ["Ge", 0.9977, 0.449, 0.0589], ["O", 0.1636, 0.6479, 0.2232], ["O", 0.9511, 0.3371, 0.1427], ["O", 0.3971, 0.8741, 0.6049], ["O", 0.5866, 0.8777, 0.0614], ["Ge", 0.4927, 0.5352, 0.691], ["O", 0.773, 0.0587, 0.3444], ["O", 0.6596, 0.8181, 0.3586], ["Ga", 0.5193, 0.0228, 0.1024], ["O", 0.3323, 0.3452, 0.9664], ["O", 0.0299, 0.1821, 0.9356], ["Ga", 0.8203, 0.9267, 0.8276], ["O", 0.5496, 0.6529, 0.9872], ["O", 0.8527, 0.9826, 0.6838], ["O", 0.3832, 0.9907, 0.2083], ["Ge", 0.2453, 0.2962, 0.3751], ["O", 0.2687, 0.9763, 0.4195], ["O", 0.9051, 0.9802, 0.9524], ["Ge", 0.615, 0.5367, 0.9173], ["O", 0.3555, 0.5382, 0.6468], ["O", 0.7859, 0.6143, 0.4014]]}, "run_times": ["r²SCAN and HSE06 on the channel's crystal in our DFT code (8 atoms): 8 s on 16 vCPUs (Intel Xeon).", "melt, quench and vibrations of the glass with PET-MAD, 6 runs (116 atoms): 2,116 to 2,447 s each on 4 vCPUs (AMD EPYC).", "r²SCAN relaxation of the glass in our DFT code, 6 runs (116 atoms): 174 to 456 s each on 16 vCPUs (AMD EPYC, Intel Xeon).", "levels of the glass in our DFT code, once with HSE06 and twice with dielectric-dependent PBE0, 6 runs (116 atoms): 401 to 1,393 s each on 16 vCPUs (AMD EPYC).", "melt and quench of the insulator on the channel with PET-MAD, 10 runs (288 atoms): 1,016 to 2,213 s each on 16 vCPUs (AMD EPYC).", "r²SCAN relaxation of the stack in our DFT code, 10 runs (384 atoms): 258 to 813 s each on 16 vCPUs (Intel Xeon)."]}